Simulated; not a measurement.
{"formula": "Bi3TeBr7", "space_group": "P3m1", "property": "relaxed structure and formation energy", "method": {"name": "r²SCAN+rVV10", "program": "dft", "known_error": "On layered crystals in our tests, it missed measured formation enthalpies by 0.08 eV per atom and volumes by 1.9% on average. Its competing phases and elements may have used any of our builds. Put on one zero, their energies agreed within 0.13 meV per atom in nine of ten, but about one magnetic run in fifty ended in another state."}, "notes": ["The values with spin–orbit coupling rest on a further run, with no atom moved. All the others leave it out. In our tests on four compounds of Pb, formation energies lay 0.12 eV per atom below measured enthalpies on average without the coupling, and 0.03 below with it.", "The hull is built from a list of measured and predicted phases of these elements, in the same method. Most of those were relaxed by a learned potential and then loosely by DFT, which in a few left the potential's cell as it was.", "Without spin–orbit coupling, which lowers free atoms of Tl, Pb, Bi and Po, the cohesive energy is too high.", "A label such as Br1 counts that element's sites, in the structure's order.", "The formation energy is relative to rhombohedral Bi, trigonal Te and solid Br₂.", "Without spin–orbit coupling, the gap in r²SCAN+rVV10 of a compound of Pb, Bi or Po can be far wider than the real one, as it is in PbTe and Bi₂Te₃.", "With spin–orbit coupling a gap in r²SCAN+rVV10 is usually too narrow, so it needn't be nearer the real one than the gap without."], "structure": {"cell": {"a": 8.311, "c": 6.489}, "sites": [["Bi", "3d", 0.1639, 0.8361, 0], ["Te", "1a", 0, 0, 0.287], ["Br", "1b", "1/3", "2/3", 0.714], ["Br", "3d", 0.4982, 0.5018, 0.2456], ["Br", "3d", 0.8328, 0.1672, 0.7471]], "relaxed_in": "r²SCAN+rVV10", "before_relaxation": {"source": "a calculated one, made by putting other elements into a structure from the Materials Project or the Crystallography Open Database and relaxing it with the learned potential PET-OMat", "space_group": "P3m1", "cell": {"a": 8.523, "c": 7.374}, "sites": [["Bi", "3d", 0.1627, 0.8373, 0], ["Te", "1a", 0, 0, 0.256], ["Br", "1b", "1/3", "2/3", 0.754], ["Br", "3d", 0.4944, 0.5056, 0.2139], ["Br", "3d", 0.8397, 0.1603, 0.7737]]}}, "values": {"formation_energy_eV_per_atom": -0.728, "energy_above_hull_meV_per_atom": 14, "cohesive_energy_eV_per_atom": 2.59, "band_gap_eV": 2.34, "gap_is_direct": false, "least_direct_gap_eV": 2.65, "density_g_per_cm3": 5.62, "volume_Å3_per_atom": 35.29, "magnetic_order": "none", "formation_energy_with_spin_orbit_eV_per_atom": -0.641, "band_gap_with_spin_orbit_eV": 1.53, "least_direct_gap_with_spin_orbit_eV": 1.79, "dimensions_of_bonding": 2, "is_polar": true, "nearest_neighbours_Å": {"Bi–Br": 2.89, "Bi–Te": 3.01}, "neighbours": {"Bi": "5 Br (4 at 2.89 and 1 at 3.07 Å) and 1 Te at 3.01 Å [BiBr₅Te octahedron]", "Te": "3 Bi at 3.01 Å", "Br1": "3 Bi at 3.07 Å", "Br2": "2 Bi at 2.89 Å (94° apart)", "Br3": "2 Bi at 2.89 Å (90° apart)"}, "lowest_mixture_of_other_formulas": [{"formula": "BiBr3", "space_group": "C2/m", "share_of_atoms": 0.727, "formation_energy_eV_per_atom": -0.814, "structure_is_from": "the Materials Project"}, {"formula": "BiTeBr", "space_group": "P3m1", "share_of_atoms": 0.273, "formation_energy_eV_per_atom": -0.548, "structure_is_from": "the Materials Project"}], "energy_above_that_mixture_meV_per_atom": 14}, "notes_on_the_results": {"notes": ["DFT reaches this structure both by itself and after a learned potential has taken the relaxation's first steps. No distortion of lower symmetry was looked for, except any that an order of spins or orbitals brings, so the crystal may be unstable against one.", "Through its 1 Te and 5 Br, Bi shares edges with 4 Bi.", "The strongest bonds, judged by their lengths, form layers, and the shortest contact between those is Te–Br at 3.83 Å.", "Another structure of this formula, one from Alexandria in space group Cm, lies 1 meV per atom below the crystal, which counts as a tie, and has nearly the same volume.", "No moments survive from a start with parallel spins.", "The band gap is indirect, from H to A. The least direct gap lies at A."]}, "run_times": {"relaxation_and_ground_state": ["The learned potential PET-MAD, first guess at the structure, which DFT may not use (11 atoms): 15 s on 4 vCPUs (AMD EPYC).", "r²SCAN+rVV10 single point, 3 runs (11 atoms): from 6 s (18 k-points) to 44 s (36 k-points, spin-polarised) on 4 vCPUs (Intel Xeon), summing to 65 s.", "r²SCAN+rVV10 relaxation, 2 runs (11 atoms): 29 s (18 k-points, 8 steps) and 37 s (36 k-points, 7 steps) on 4 vCPUs (AMD EPYC).", "r²SCAN+rVV10 relaxation, 2 runs (11 atoms, 2 steps): 5 s (18 k-points) and 10 s (150 k-points) on 16 vCPUs (AMD EPYC).", "r²SCAN+rVV10 single point with band energies (11 atoms, 36 k-points, bands at 58 k-points): 50 s on 4 vCPUs (Intel Xeon Platinum 8488C).", "r²SCAN+rVV10 single point with band energies (11 atoms, 36 k-points, bands at 39 k-points): 8 s on 16 vCPUs (AMD EPYC).", "r²SCAN+rVV10+SOC single point with band energies, 2 runs (11 atoms, 18 k-points): 11 s (with a search for the band edges over many further k-points) and 15 s (bands at 9 k-points) on 16 vCPUs (AMD EPYC).", "Together these used 26 vCPU-minutes."]}}